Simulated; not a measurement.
{"formula": "CaMg2WN4", "space_group": "Pmn2_1", "property": "electronic permittivity and Born charges", "method": {"name": "HSE06 perturbation theory, with the ions held, on the structure from r²SCAN", "program": "dft", "known_error": "In our tests of HSE06 on 19 crystals without moments, the electronic permittivity was typically 2% from the measured one, and at worst 35% too low."}, "notes": ["The indices and the reflectance, at normal incidence, hold well below the gap and above the vibrations, and the polarisability is by Clausius and Mossotti's relation. A single permittivity is a mean over directions, and the single index and the reflectance follow from the mean electronic permittivity. The principal indices are listed lowest first, and the birefringence is their spread.", "Tensors have x along a and y in the plane of a and b, and a Born tensor is that of the atom at its site's listed position, with a row for each direction of the field. An element's sites are numbered in the structure's order.", "The structure's stability wasn't tested in HSE06.", "The values leave out spin–orbit coupling.", "The remaining notes are on the crystal's structure and ground state.", "The gap in r²SCAN is typically 20 to 30% too narrow, by our tests."], "structure": {"cell": {"a": 7.197, "b": 5.845, "c": 5.335}, "sites": [["Ca", "2a", 0, 0.1694, 0], ["Mg", "4b", 0.2469, 0.3308, 0.4832], ["W", "2a", 0, 0.8134, 0.474], ["N", "2a", 0, 0.1323, 0.5401], ["N", "2a", 0, 0.7845, 0.1272], ["N", "4b", 0.2122, 0.6686, 0.5949]], "relaxed_in": "r²SCAN", "starting_structure": "a calculated one from the Alexandria database"}, "values": {"electronic_permittivity": 4.48, "refractive_index": 2.12, "principal_refractive_indices": [2.089, 2.123, 2.14], "birefringence": 0.051, "reflectance_below_the_gap": 0.128, "electronic_polarisability_Å3_per_formula_unit": 14.4, "electronic_permittivity_tensor": [[4.51, 0, 0], [0, 4.37, 0], [0, 0, 4.58]], "born_charges_e": [{"site": "Ca", "mean": 2.33, "tensor": [[2.68, 0, 0], [0, 1.99, -0.06], [0, -0.34, 2.33]]}, {"site": "Mg", "mean": 2.11, "tensor": [[1.91, -0.27, -0.26], [0.25, 2.29, 0.12], [0.38, -0.21, 2.13]]}, {"site": "W", "mean": 3.29, "tensor": [[3.45, 0, 0], [0, 2.97, -0.18], [0, -0.17, 3.45]]}, {"site": "N1", "mean": -2.38, "tensor": [[-1.54, 0, 0], [0, -3.72, -0.46], [0, -0.43, -1.87]]}, {"site": "N2", "mean": -2.38, "tensor": [[-1.45, 0, 0], [0, -1.46, -0.17], [0, -0.11, -4.24]]}, {"site": "N3", "mean": -2.54, "tensor": [[-3.48, 1.07, -0.8], [0.74, -2.18, 0.33], [-0.86, 0.39, -1.96]]}]}, "ground_state": {"method": "r²SCAN", "program": "dft", "energy_above_hull_meV_per_atom": 1, "magnetic_order": "none"}, "run_times": {"this_property": ["HSE06 single point (16 atoms, 18 k-points): 8 s on 16 vCPUs (AMD EPYC).", "HSE06 DFPT permittivity and Born charges with their ground state (16 atoms, 18 k-points, further k-points of its own for the field's response): 34 s on 16 vCPUs (AMD EPYC).", "Together these used 11 vCPU-minutes."]}}